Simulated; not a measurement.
{"formula": "Pd6Au5Sb", "space_group": "Immm", "property": "Bader charges", "method": {"name": "r²SCAN, with Bader's analysis of the density", "program": "our DFT code", "known_error": "In our tests on over 100 crystals, our DFT code's and VASP's mean charges of an element differed by 0.01 e in the median, and by about 0.3 e at most, in perchlorates, where our DFT code's match a calculation with all the electrons."}, "notes": ["Sites are numbered by element in the order of the structure's list, and are given only where an element's atoms differ by 0.05 e or more.", "A Bader charge is not an oxidation state: in a salt it's usually smaller, and in an alloy it also counts how the atoms share the space.", "Our own script averages the atoms' charges, and gives any maximum of the density on a bond between two like atoms of a non-metal or metalloid to those atoms.", "Electrons between the atoms, as in an electride, count as an atom's unless the density has a maximum there.", "The values leave out spin–orbit coupling."], "values": {"mean_charges_e": {"Pd": -0.02, "Au": -0.14, "Sb": 0.79}, "charges_of_unlike_sites_e": {"Pd1": -0.05, "Pd2": 0.0, "Au1": -0.11, "Au2": -0.12, "Au3": -0.16}, "mean_basin_volumes_Å3": {"Pd": 15.5, "Au": 17.8, "Sb": 16.1}}, "structure": {"cell": {"a": 4.301, "b": 7.267, "c": 12.67}, "sites": [["Pd", "4g", 0, 0.2728, 0], ["Pd", "8l", 0, 0.2372, 0.3401], ["Au", "2b", 0, 0.5, 0.5], ["Au", "4i", 0, 0, 0.16], ["Au", "4j", 0.5, 0, 0.3149], ["Sb", "2c", 0.5, 0.5, 0]], "relaxed_in": "r²SCAN", "starting_structure": "a calculated one from the Alexandria database"}, "ground_state": {"method": "r²SCAN", "program": "our DFT code", "energy_above_hull_meV_per_atom": 0, "magnetic_order": "none"}, "run_times": {"this_property": ["Our DFT code, r²SCAN single point with Bader charges (12 atoms, 480 k-points): 16 s on 16 vCPUs (AMD EPYC)."]}}